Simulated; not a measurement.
{"formula": "NaBiWO4(SeO4)", "space_group": "I-4", "property": "spin–orbit splittings at the band edges", "method": {"name": "r²SCAN with spin–orbit coupling", "program": "dft", "known_error": "In our tests on 11 semiconductors with no atom heavier than tellurium, r²SCAN's split-off energies were typically 5% under the measured ones (in Carrier and Wei, arXiv:cond-mat/0403409), while its gaps are usually too narrow, and its spin splittings have had only one test against measurement (Sakano et al., arXiv:1205.3005)."}, "notes": ["The bands, and so the gap, were made self-consistent with spin–orbit coupling, with no atom moved.", "Coordinates of k are in the reciprocal axes of the conventional cell.", "The remaining notes are on the crystal's structure and ground state.", "With spin–orbit coupling a gap in r²SCAN is usually too narrow, so it needn't be nearer the real one than the gap without."], "values": {"r²SCAN_gap_without_the_coupling_eV": 4.2, "r²SCAN_gap_with_the_coupling_eV": 3.4, "valence_top_at": "near k = (0.5, 0.02, 0.48)", "conduction_bottom_at": "near k = (0.37, 0.16, 0.01)", "valence_spin_splitting_meV": 6, "valence_spin_splitting_coefficient_α_eV_Å": 0.11, "conduction_spin_splitting_meV": 500}, "structure": {"cell": {"a": 5.202, "c": 11.557}, "sites": [["Na", "2a", 0, 0, 0], ["Bi", "2c", 0, 0.5, 0.25], ["W", "2b", 0, 0, 0.5], ["Se", "2d", 0, 0.5, 0.75], ["O", "8g", 0.1345, 0.2542, 0.4154], ["O", "8g", 0.1457, 0.7211, 0.8293]], "relaxed_in": "r²SCAN", "starting_structure": "a calculated one from the Open Quantum Materials Database"}, "ground_state": {"method": "r²SCAN", "program": "dft", "energy_above_hull_meV_per_atom": 0, "magnetic_order": "none"}, "notes_on_the_results": {"notes": ["Without the coupling, neither edge is a threefold level that lies clear of the other bands, so no split-off energy is given.", "Spins at the valence edge: the band's two branches lie 6.1 meV apart. The edge lies 0.028 Å⁻¹ from the zone-boundary point k = (0.5, 0, 0.5), where time reversal makes them meet, and 1.3 meV higher than the band there. Near that point they part by 2αk, with a linear coefficient α of 0.11 eV Å roughly along [0 1 0], 0.06 roughly along [3 −1 −1], and next to nothing at right angles to both. The spins mix Rashba's pattern with a radial one. Their component along any one axis makes up at most 78% of their squared length, with each direction of k weighted by its splitting squared. The points that are equivalent to it, or nearly, have other axes, and over them all the share is 61%. Rashba's pattern makes up 26% of the spins' squared length, with the same weights.", "Spins at the conduction edge: the band's two branches lie 495 meV apart. The edge is a valley away from the k-points at which time reversal makes them meet, so it has no linear coefficient. Of such points the band comes nearest to the edge at the zone-boundary point k = (0.5, 0, 0.5), 181 meV higher, near which its branches part by 2αk, with α of 1.12 eV Å roughly along [1 −1 0], 0.56 along [1 1 3], and next to nothing at right angles to both.", "The remaining notes are on the crystal's structure and ground state.", "Without spin–orbit coupling, a wide gap in r²SCAN of an oxide of Bi is typically within about 10% of the measured edge of absorption."]}, "run_times": {"this_property": ["r²SCAN+SOC single point with band energies (12 atoms, 75 k-points, with a search for the band edges over many further k-points): 23 s on 16 vCPUs (AMD EPYC)."]}}